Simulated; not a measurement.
{"formula": "Na2TiF6", "space_group": "P321", "property": "Seebeck coefficient against doping and temperature", "of": {"carriers": "holes"}, "method": {"name": "Boltzmann equation at a constant relaxation time, on r²SCAN's bands with spin–orbit coupling", "program": "The DFT code and BoltzTraP2 26.3.1", "known_error": "In our only tests with gaps over 1 eV in r²SCAN, on three oxides and TiCoSb, whose gaps reach 2.2 eV, it fell short of all 14 measured coefficients, typically by a third."}, "notes": ["BoltzTraP2 interpolated the bands from 23 k-points that symmetry leaves distinct, and misses further points near the edges by about 1 meV.", "Each mass is that of one parabolic band with as many holes and the same conductivity or Seebeck coefficient.", "The values without an axis are for grains of all orientations side by side.", "While one sign of carrier conducts, the coefficient depends on how the relaxation time changes with energy, and not on its length. The second set of values has scattering in proportion to the density of states, which in doped crystals missed measurements by more, nearly always falling short, and sometimes had the wrong sign.", "Doping only moves the Fermi level in the static crystal's bands, which is crude at 10²¹ per cm³. Phonon drag and polarons are left out, and whether the crystal can be so doped or so heated isn't calculated.", "The remaining notes are on the crystal's structure and ground state.", "The gap of a halide in r²SCAN is typically 25 to 35% too narrow, by our tests."], "caution": "Some of these results are doubtful; see the notes after them.", "structure": {"cell": {"a": 9.163, "c": 5.076}, "sites": [["Na", "3e", 0.3724, 0, 0], ["Na", "3f", 0.708, 0, 0.5], ["Ti", "1a", 0, 0, 0], ["Ti", "2d", "1/3", "2/3", 0.5001], ["F", "6g", 0.0837, 0.1933, 0.7898], ["F", "6g", 0.1407, 0.5904, 0.7108], ["F", "6g", 0.2252, 0.4728, 0.2897]], "relaxed_in": "r²SCAN", "starting_structure": "a calculated one from the Materials Project"}, "values": {"net_doping_per_cm3": [1e+18, 1e+19, 1e+20, 1e+21], "seebeck_coefficient_microvolt_per_K": {"300 K": [846, 648, 449, 250], "600 K": [897, 699, 500, 302], "900 K": [942, 744, 546, 348]}, "seebeck_coefficient_with_scattering_by_density_of_states_microvolt_per_K": {"300 K": [842, 644, 445, 247], "600 K": [920, 722, 524, 327], "900 K": [977, 779, 581, 384]}, "seebeck_coefficient_by_axis_microvolt_per_K": {"a": {"300 K": [874, 676, 478, 280], "600 K": [912, 714, 516, 316], "900 K": [945, 747, 549, 350]}, "c": {"300 K": [836, 638, 439, 239], "600 K": [890, 692, 494, 295], "900 K": [941, 743, 545, 348]}}, "conductivity_over_relaxation_time_1e18_per_ohm_m_s": {"300 K": [0.00036, 0.0036, 0.035, 0.33], "600 K": [0.00019, 0.0019, 0.019, 0.19], "900 K": [0.00014, 0.0014, 0.014, 0.14]}, "conductivity_over_relaxation_time_by_axis_1e18_per_ohm_m_s": {"a": {"300 K": [0.00014, 0.0014, 0.014, 0.13], "600 K": [9e-05, 0.0009, 0.009, 0.088], "900 K": [7e-05, 0.0007, 0.007, 0.069]}, "c": {"300 K": [0.00079, 0.0079, 0.079, 0.74], "600 K": [0.0004, 0.004, 0.04, 0.38], "900 K": [0.00029, 0.0029, 0.029, 0.29]}}, "fermi_level_below_the_valence_band_top_eV": {"300 K": [-0.22, -0.16, -0.1, -0.04], "600 K": [-0.48, -0.36, -0.24, -0.12], "900 K": [-0.75, -0.57, -0.39, -0.21]}, "conductivity_mass_in_electron_masses": {"300 K": [79, 79, 80, 84], "600 K": [150, 150, 150, 150], "900 K": [200, 200, 200, 200]}, "seebeck_mass_in_electron_masses": {"300 K": [15, 15, 15, 15], "600 K": [11, 11, 11, 11], "900 K": [11, 11, 11, 11]}, "highest_power_factor_over_relaxation_time_1e10_W_per_m_K2_s": {"300 K": 2.1, "600 K": 1.7, "900 K": 1.7}, "doping_at_that_power_factor_per_cm3": {"300 K": 1e+21, "600 K": 1e+21, "900 K": 1e+21}, "seebeck_coefficient_at_that_power_factor_microvolt_per_K": {"300 K": 250, "600 K": 302, "900 K": 348}, "gap_of_these_bands_eV": 5.52}, "ground_state": {"method": "r²SCAN", "program": "dft", "energy_above_hull_meV_per_atom": 0, "magnetic_order": "none"}, "notes_on_the_results": {"notes": ["The holes are so heavy that they may hop rather than move in bands, which the calculation assumes.", "The bands have a gap of 5.52 eV, against a gap of 5.53 eV without spin–orbit coupling.", "Within 0.3 eV of their top, the valence bands have maxima at M (one valley), at Γ (one valley, shared by 2 bands, 0.02 eV lower), at Γ (one valley, 0.05 eV lower), at Γ (one valley, 0.07 eV lower) and further off at other points. Valleys with a barrier of under 15 meV between them count as one.", "The highest power factor is sought among the dopings of 10¹⁷ to 10²¹ per cm³ that give the coefficient the carriers' own sign, and leave the Fermi level within 0.5 eV of the gap. At 300, 600 and 900 K it is still rising at one of those limits."]}, "run_times": {"this_property": ["r²SCAN+SOC single point with band energies, 2 runs (27 atoms, 36 k-points): 64 s (bands at 23 k-points) and 71 s (bands at 40 k-points) on 16 vCPUs (Intel Xeon).", "BoltzTraP2, band interpolation and Boltzmann transport (27 atoms, 72 bands, 23 irreducible k-points): 16 s on 4 vCPUs (AMD EPYC).", "BoltzTraP2, band interpolation and search for valleys (27 atoms, 72 bands, 23 irreducible k-points): 5 s on 4 vCPUs (AMD EPYC).", "Together these used 37 vCPU-minutes."]}}